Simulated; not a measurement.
{"formula": "LaEuH5", "space_group": "I4_1md", "property": "Bader charges", "method": {"name": "r²SCAN, with Bader's analysis of the density", "program": "our DFT code", "known_error": "In our tests on over 100 crystals, our DFT code's and VASP's mean charges of an element differed by 0.01 e in the median, and by about 0.3 e at most, in perchlorates, where our DFT code's match a calculation with all the electrons."}, "notes": ["Sites are numbered by element in the order of the structure's list, and are given only where an element's atoms differ by 0.05 e or more.", "A Bader charge is not an oxidation state: in a salt it's usually smaller, and in an alloy it also counts how the atoms share the space.", "Our own script averages the atoms' charges, and gives any maximum of the density on a bond between two like atoms of a non-metal or metalloid to those atoms.", "Electrons between the atoms, as in an electride, count as an atom's unless the density has a maximum there.", "The remaining notes are on the crystal's structure and ground state.", "r²SCAN can make the volume of a compound of divalent Eu 5% too small.", "r²SCAN can choose the wrong magnetic order in a metal."], "caution": "The crystal's structure or ground state is in some doubt; see the notes after the results.", "values": {"mean_charges_e": {"La": 1.82, "Eu": 1.51, "H": -0.67}, "charges_of_unlike_sites_e": {"H1": -0.61, "H2": -0.68}, "mean_basin_volumes_Å3": {"La": 20.8, "Eu": 19.1, "H": 9.4}}, "structure": {"cell": {"a": 5.611, "c": 11.052}, "sites": [["La", "4a", 0, 0, 0], ["Eu", "4a", 0, 0, 0.4732], ["H", "4a", 0, 0, 0.2314], ["H", "16c", 0.2197, 0.2479, 0.8612]], "relaxed_in": "r²SCAN", "starting_structure": "a calculated one, made by putting other elements into a structure from the Materials Project or the Crystallography Open Database and relaxing it with the learned potential PET-OMat"}, "ground_state": {"method": "r²SCAN", "program": "our DFT code", "energy_above_hull_meV_per_atom": 0, "magnetic_order": "ferromagnetic"}, "notes_on_the_results": {"notes": ["The remaining notes are on the crystal's structure and ground state.", "r²SCAN puts europium's filled 4f states too high, which often closes a gap, and then makes its magnetic order unreliable. In that functional the crystal's electrons nearly fill whole bands, so the real one may well be a semiconductor."]}, "run_times": {"this_property": ["Our DFT code, r²SCAN single point with Bader charges (14 atoms, 600 k-points, spin-polarised): 61 s on 16 vCPUs (Intel Xeon)."]}}